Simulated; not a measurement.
{"formula": "Na2Fe(HPO3)2", "space_group": "Pnma", "property": "relaxed structure and formation energy", "method": {"name": "r²SCAN+U (U = 2.5 eV on Fe)", "program": "dft", "known_error": "On oxides and halides with a U in our tests, it missed measured formation enthalpies by 0.03 eV per atom and volumes by 1% on average. Its competing phases and elements may have used any of our builds. Put on one zero, their energies agreed within 0.13 meV per atom in nine of ten, but about one magnetic run in fifty ended in another state."}, "notes": ["A learned potential took the relaxation's first steps, and DFT finished it. No distortion of lower symmetry was looked for, except any that an order of spins or orbitals brings, so the crystal may be unstable against one.", "The hull is built from a list of measured and predicted phases of these elements, in the same method. Most of those were relaxed by a learned potential and then loosely by DFT, which in a few left the potential's cell as it was.", "The energies of the metals with a U, and of O₂, F₂ and Cl₂, each have a shift that is fitted to measured formation enthalpies.", "A label such as Na1 counts that element's sites, in the structure's order.", "The formation energy is relative to bcc Na, Fe's fitted energy, H₂ molecules, black P (measured enthalpies usually start from red P or else from white P, which lies higher) and O₂'s fitted energy.", "Our list of phases has no other structure of this formula, so none was compared.", "Its gap is called direct or indirect in the zone of the magnetic cell, which is twice as large as the crystal's primitive cell and folds its bands.", "In our tests on oxides, the gap in r²SCAN with a U missed measured ones by 0.5 eV on average, and was about as often too wide as too narrow.", "r²SCAN+U can choose the wrong magnetic order, or give one to a crystal that really has none."], "caution": "Some of these results are doubtful; see the notes after them.", "values": {"formation_energy_eV_per_atom": -1.947, "energy_above_hull_meV_per_atom": 0, "band_gap_eV": 3.38, "gap_is_direct": true, "least_direct_gap_eV": 3.38, "density_g_per_cm3": 2.87, "volume_Å3_per_atom": 11.66, "magnetic_order": "antiferromagnetic", "kind_of_order_is_decided_in_this_method": true, "net_moment_μB_per_formula_unit": 0.0, "dimensions_of_bonding": 3, "is_polar": false, "nearest_neighbours_Å": {"H–P": 1.4, "P–O": 1.52, "Fe–O": 2.11, "Na–O": 2.26}, "neighbours": {"Na1": "5 O (1 at 2.35, 2 at 2.37 and 2 at 2.40 Å) and 2 H at 2.49 and 2.82 Å", "Na2": "9 O (1 at 2.26 and 8 at 2.60 to 2.85 Å)", "Fe": "6 O (2 at 2.11, 3 at 2.15 and 1 at 2.17 Å) [FeO₆ octahedron, angles 84 to 96°]", "H1": "1 P at 1.40 Å and 1 Na at 2.49 Å", "H2": "1 P at 1.41 Å and 1 Na at 2.82 Å", "P1 and P2": "1 H at 1.40 to 1.41 Å and 3 O at 1.52 to 1.53 Å", "O1": "1 P at 1.52 Å, 1 Fe at 2.17 Å and 3 Na (1 at 2.35 and 2 at 2.75 Å)", "O2": "1 P at 1.52 Å, 1 Fe at 2.15 Å and 1 Na at 2.26 Å", "O3": "1 P at 1.53 Å, 1 Fe at 2.11 Å (P–O–Fe 126°) and 2 Na at 2.37 and 2.60 Å", "O4": "1 P at 1.53 Å, 1 Fe at 2.15 Å and 3 Na (1 at 2.40, 1 at 2.63 and 1 at 2.85 Å)"}, "shortest_distances_of_other_pairs_Å": {"Na–Fe": 3.04, "Na–P": 3.05, "Na–Na": 3.63}, "lowest_mixture_of_other_formulas": [{"formula": "NaFePO4", "space_group": "Pnma", "share_of_atoms": 0.538, "formation_energy_eV_per_atom": -2.311, "structure_is_from": "the Materials Project"}, {"formula": "Na5P3O10", "space_group": "C2/c", "share_of_atoms": 0.277, "formation_energy_eV_per_atom": -2.502, "structure_is_from": "the Materials Project"}, {"formula": "PH3", "space_group": "Pnma", "share_of_atoms": 0.123, "formation_energy_eV_per_atom": -0.032, "structure_is_from": "our own calculations"}, {"formula": "H2", "share_of_atoms": 0.061}], "energy_above_that_mixture_meV_per_atom": -6}, "measured": ["Measured at an unlisted temperature: a = 12.169 Å, b = 5.441 Å and c = 9.164 Å (Liu et al., European Journal of Inorganic Chemistry, page 946, 2005; COD 4031573). The relaxed volume is 0.1% smaller. In the measured cell, the relaxed fractional coordinates put every atom but H within 0.05 Å of its measured place, and every H within 0.12 Å. A measured place of H is often rough, above all where it was found with X-rays, which hardly see H and put it too near the atom that it is bonded to.", "Measured: volume 11.67 Å³/atom (diffraction)."], "structure": {"cell": {"a": 12.046, "b": 5.466, "c": 9.208}, "sites": [["Na", "4c", 0.0953, 0.25, 0.2289], ["Na", "4c", 0.2199, 0.25, 0.8241], ["Fe", "4c", 0.3377, 0.25, 0.1365], ["H", "4c", 0.0775, 0.25, 0.4982], ["H", "4c", 0.4323, 0.25, 0.4902], ["P", "4c", 0.0161, 0.25, 0.6274], ["P", "4c", 0.3159, 0.25, 0.5047], ["O", "4c", 0.2661, 0.25, 0.3526], ["O", "4c", 0.3942, 0.25, 0.9151], ["O", "8d", 0.0517, 0.0211, 0.7113], ["O", "8d", 0.2119, 0.5176, 0.0899]], "relaxed_in": "r²SCAN+U (U = 2.5 eV on Fe)", "before_relaxation": {"source": "a measured one from the Crystallography Open Database", "space_group": "Pnma", "cell": {"a": 12.169, "b": 5.441, "c": 9.164}, "sites": [["Na", "4c", 0.0964, 0.25, 0.2255], ["Na", "4c", 0.2205, 0.25, 0.827], ["Fe", "4c", 0.3402, 0.25, 0.1368], ["H", "4c", 0.075, 0.25, 0.51], ["H", "4c", 0.4301, 0.25, 0.4971], ["P", "4c", 0.0154, 0.25, 0.6281], ["P", "4c", 0.3155, 0.25, 0.5027], ["O", "4c", 0.269, 0.25, 0.349], ["O", "4c", 0.3958, 0.25, 0.9184], ["O", "8d", 0.0482, 0.0204, 0.7123], ["O", "8d", 0.2137, 0.5177, 0.0857]]}}, "notes_on_the_results": {"notes": ["Through its 2 H and 5 O, Na1 shares a face with 1 Fe, edges with 3 Na and 1 Fe, and corners with 2 Na and 7 P. Through its 9 O, Na2 shares faces with 3 Fe, edges with 3 Na and 4 P, and corners with 8 Na and 1 P. Through its 6 O, Fe shares faces with 4 Na, an edge with 1 Na, and corners with 6 P. Through its 1 H and 3 O, P1 shares an edge with 1 Na, and corners with 4 Na and 3 Fe. Through its 1 H and 3 O, P2 shares edges with 3 Na, and corners with 4 Na and 3 Fe.", "The relaxed crystal is itself among the listed phases, one from the Materials Project, and the Materials Project or the COD lists a sample in its space group.", "Occupations of the d shells' natural orbitals, out of 1 for each spin, with U = 2.5 eV on Fe: Fe, majority 1.00 × 3, 0.99 × 2 and minority 0.99, 0.10, 0.08, 0.03 × 2.", "The electrons with a U may settle in several states, and this is the lowest that a search found in this cell."]}, "run_times": {"relaxation_and_ground_state": ["The learned potential PET-OMat, first guess at the structure, which DFT may not use (52 atoms): 14 s on 4 vCPUs (AMD EPYC).", "r²SCAN+U single point, 21 runs (spin-polarised): from 14 s (52 atoms, 24 k-points, light settings) to 1.7 min (52 atoms, 72 k-points) on 16 vCPUs (AMD EPYC), summing to 11 min.", "r²SCAN+U single point (52 atoms, 16 k-points, light settings): 20 s on 4 vCPUs (AMD EPYC).", "r²SCAN+U search for the lowest filling of the orbitals (52 atoms, 4 k-points, spin-polarised, light settings): 15 min on 4 vCPUs (AMD EPYC).", "r²SCAN+U search for the lowest filling of the orbitals (104 atoms, 2 k-points, spin-polarised, light settings): 47 s on 16 vCPUs (AMD EPYC).", "r²SCAN+U relaxation (52 atoms, 16 k-points, spin-polarised, 6 steps): 39 s on 16 vCPUs (AMD EPYC).", "r²SCAN+U single point with band energies, 2 runs (104 atoms, 36 k-points, spin-polarised): 4.2 min (bands at 19 k-points) and 5.2 min (bands at 57 k-points) on 16 vCPUs (AMD EPYC).", "Together these used 6.9 vCPU-hours."]}}